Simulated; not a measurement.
{"property": "XPS core-level shifts at a defect", "host": "silicon", "formula": "Si", "space_group": "Fd-3m", "defect": "B on a site of Si next to In on a site of Si", "symbol": "B_Si–In_Si(0)", "charge": 0, "series": ["Core-level shifts of the host's atoms around a guest on a site of Si next to In on a site of Si in silicon"], "method": "Every value is calculated by DFT, and not measured, in the plane-wave PAW program VASP 6.6.1. The cell has 216 sites, on a lattice from r²SCAN in our DFT code, with one mean-value k-point, a cutoff of 320 eV and the PAW files B_GW, In_d and Si_GW. The start is the lowest state of this charge in an earlier search of many sites, shapes and spins, in r²SCAN and HSE06. Its relaxation is in the meta-GGA r²SCAN, as a closed shell. That state's bonds, charges and core levels are used to choose at most three atoms, within 5.5 Å of the defect. On that structure, r²SCAN, the screened hybrid HSE06 and the GGA PBEsol give each one's binding energy as the difference of two total energies (ΔSCF), without and with a whole core hole. Its electron leaves the cell, the valence electrons relax, and the atoms and the other core electrons are held. The hole has no spin, and there is no spin–orbit coupling. Such an energy holds a constant of the PAW file, so only its shift is given, from a reference in the same supercell. Our own code aligns each cell with the perfect one by its far atoms' core levels, and takes out the potential of a charged defect's images, as Kumagai and Oba's point charges (Phys. Rev. B 89, 195205) in the crystal's calculated static permittivity. The warm-ups start from neutral atoms' density, which in a charged cell draws a harmless warning from VASP's mixer (BRMIX).", "definitions": "A positive shift is to a higher binding energy. It's that between two peaks of one sample, with one Fermi level, in the limit of few defects. A defect that moves the Fermi level also moves all the peaks together, which isn't counted. A charged defect's own potential is counted, with no screening by free carriers or by a nearby defect of the other sign. The initial-state part is from the Kohn–Sham core level in the ground state, and the screening part is the rest, which is negative where the electrons screen the hole better than at the reference. The final state is the one that an SCF with a closed shell reached, and there are no satellites, widths or intensities. Few atoms lie beside a dilute defect, so a shift doesn't show that its peak could be seen. A small v is a vacancy.", "lab_check": "This method missed its lab check, whose mark was a mean miss of 25%. On 36 shifts of a host's atom with one or two known bonds changed, r²SCAN's mean miss was 0.63 eV, or 56% of the measured shifts' mean size (59% in HSE06 and 52% in PBEsol). Of the 34 that were measured at 0.3 eV or more, it gave 33 the right sign and 1 almost no shift, but it gave the smaller shift of Si–H in silicon the wrong sign. All are lines of O, C, Si, Ge or As, so no metal's line was checked, and none was measured at a lone defect in a bulk crystal. They are of the same bond at a surface, at an interface or in a film, where its strain, screening and charge differ. Our shift was too large in 13 of the 14 where our defect was charged (mostly O–H), and too small in 15 of the 22 where it was neutral. On 6 shifts between two forms of a guest, mostly in heavily doped or implanted samples, r²SCAN's mean miss was 2.55 eV (89%), with every sign right. Most of that miss is from two shifts in SiO₂ between forms of opposite charge, which it made about 2.5 times too large.", "known_error": "In our tests in r²SCAN, a cell about twice as large moved 35 shifts at 16 charged defects by a mean 0.02 eV (1.5% of their mean size) and at most 0.08, and 12 shifts at 6 neutral ones by a mean 0.04 eV (6%) and at most 0.15, at a deep defect in silicon. A cutoff of 600 eV with harder PAW files for the light elements moved 20 shifts by a mean 0.01 eV (0.7%). Like atoms' core levels in the perfect cells differ by up to 0.04 eV, and mostly by under 0.01, so a shift of under 0.1 eV means little. Searching 61 defects again, with three times the random moves, found a lower state at 7 of their 183 stable charges (4%).", "notes": ["In the search for starts, another spin was too close to this closed shell to tell which is lower.", "With one k-point, atoms that should be alike beside a deep defect in silicon can differ in their places and shifts, and the most shifted of them is the one given. ", "In our test on one pair of gas molecules, the frozen core of this PAW file for B made the B 1s shift 7% larger than all-electron ΔSCF's in PySCF.", "In our tests on a few gas molecules, the frozen core of this PAW file for Si made Si 2p shifts about 10% larger than all-electron ΔSCF's in PySCF with bonds to F or Cl, and about 20% with bonds to O."], "lines": [{"line": "B 1s", "atom": "B1", "which": "the defect's own B", "neighbours_in_r²SCAN": "3 Si at 2.03 to 2.04 Å and 1 In at 2.50 Å", "against": "the line of B_Si(-1) in the same crystal", "no_value": {"r²SCAN": "With the core hole, holes spilt into the valence band."}}, {"line": "In 3d", "atom": "In2", "which": "the defect's own In", "neighbours_in_r²SCAN": "1 B at 2.50 Å and 3 Si at 2.54 to 2.55 Å", "against": "the line of In_Si(-1) in the same crystal", "no_value": {"r²SCAN": "With the core hole, the far atoms feel about half of the usual charge or less, by a rough test of ours. So unless a filled defect level is only polarised, the valence band may have given the defect much of an electron, leaving a hole spread over the cell, whose energy this cell can't give."}}, {"line": "Si 2p", "atom": "Si6", "which": "the Si whose bonds the defect changes most, or one of several such, which is on or near a site of its own, 2.5 Å from the nearest part of the defect", "neighbours_in_r²SCAN": "3 Si at 2.33 to 2.36 Å and 1 In at 2.54 Å", "against": "the line of Si in the perfect crystal", "note": "With the hole the lowest empty level lies only 0.17 eV in PBEsol above the highest filled one, at this k-point. So some charge may have fallen towards that hole, or another final state may lie close by, and this shift is less sure.", "shift_eV": {"r²SCAN": -0.59, "HSE06": -0.57, "PBEsol": -0.52}, "agreement_between_methods": "The three methods agree on the sign. They span 0.07 eV, or 12% of their mean size.", "parts_in_r²SCAN_eV": {"initial_state": -0.49, "screening": -0.1}, "alignment_and_images_included_in_r²SCAN_eV": -0.04, "reference_sites_in_r²SCAN": [{"neighbours": "4 Si at 2.36 Å"}]}], "structure_in_r²SCAN": {"shape": "One B lies 0.36 Å from a 4-fold site of Si, with 3 Si at 2.03 to 2.04 Å and 1 In at 2.50 Å. One In lies on a 4-fold site of Si, with 1 B at 2.50 Å and 3 Si at 2.54 to 2.55 Å. Those two atoms are 2.50 Å apart.", "largest_force_eV_per_Å": 0.02, "triplet_above_the_closed_shell_at_this_structure_and_k_point_eV": 0.15, "nearest_and_most_shifted_atoms": {"columns": "atom, x, y and z (Å from the defect's middle), and initial-state shift (eV; B 1s, In 3d and Si 2p) from its own site in the perfect crystal, or for one of the defect's own atoms from its reference", "rows": ["B1 -0.726 0.713 0.726 +0.62", "In2 0.726 -0.713 -0.726 +0.60", "Si3 -1.753 -0.702 1.753 -0.03", "Si4 0.716 1.736 1.739 +0.03", "Si5 -1.739 1.736 -0.716 +0.03", "Si6 2.254 0.626 -2.254 -0.49", "Si7 2.249 -2.240 0.642 -0.42", "Si8 -0.642 -2.240 -2.249 -0.42", "Si9 -3.212 3.211 0.507 +0.07", "Si10 -0.507 3.211 3.212 +0.07", "Si11 -3.221 0.508 3.221 +0.01", "Si12 -3.199 -2.156 0.522 -0.05", "Si13 -0.522 -2.156 3.200 -0.05", "Si14 -3.201 0.520 -2.163 -0.03", "Si15 2.164 0.520 3.201 -0.03", "Si16 2.162 3.195 0.516 -0.06", "Si17 0.860 1.917 -3.597 -0.17", "Si18 3.597 1.917 -0.860 -0.17", "Si19 0.852 -3.590 1.918 -0.15", "Si20 -1.917 -3.590 -0.852 -0.15", "Si21 3.604 -0.854 1.921 -0.14"]}, "references": {"B_Si(-1)": "One B lies on a 4-fold site of Si, with 4 Si at 2.08 Å.", "In_Si(-1)": "One In lies on a 4-fold site of Si, with 4 Si at 2.52 Å."}, "primitive_cell_Å": ["0.0000 2.7221 -2.7221", "-2.7221 -2.7221 0.0000", "0.0000 2.7221 2.7221"], "supercell_matrix": [[-3, -6, -3], [-3, 0, 3], [-3, 0, -3]], "nearest_image_Å": 16.3}, "run_times": ["r²SCAN relaxation in VASP, with core levels and a triplet's single point, 3 runs (216 atoms): 920 to 2,162 s each on 16 vCPUs (AMD EPYC, Intel Xeon).", "r²SCAN relaxation of the perfect cell in VASP, with core levels and Bader charges (216 atoms): 466 s on 16 vCPUs (AMD EPYC).", "r²SCAN single point in VASP, and its Bader charges in critic2 (216 atoms): 447 s on 16 vCPUs (Intel Xeon).", "r²SCAN single points without a core hole and with each, in VASP, from a semilocal warm-up, 4 runs (216 atoms): 488 to 2,796 s each on 16 vCPUs (AMD EPYC, Intel Xeon).", "HSE06 single point without a core hole, in VASP, from a semilocal warm-up, 2 runs (216 atoms): 1,251 to 1,380 s each on 16 vCPUs (AMD EPYC).", "HSE06 single point with a core hole, in VASP, from a semilocal warm-up, 2 runs (216 atoms): 870 to 1,538 s each on 16 vCPUs (AMD EPYC).", "PBEsol single points without a core hole and with each, in VASP, from a semilocal warm-up, 2 runs (216 atoms): 297 to 1,071 s each on 16 vCPUs (AMD EPYC).", "PBEsol single point without a core hole, in VASP, from a semilocal warm-up (216 atoms): 156 s on 16 vCPUs (AMD EPYC)."]}